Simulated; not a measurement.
{"step": "Ru(C2H5)Cp(CO)2* + O* → Ru(C2H5)Cp(CO)* + CO2*", "covered_by": "O*, 8 in the cell, or 5.0 a nm²", "abbreviations": {"Cp": "cyclopentadienyl, C5H5"}, "face": "Ru(0001)", "about": "Part of a network of reactions for the thermal atomic layer deposition of Ru on itself. The slab was cut from the crystal at rev-vdW-DF2's lattice (a = 2.711, c = 4.276 Å), and is 6.4 Å thick, with its lowest 50% of atoms held. In rev-vdW-DF2's tests of this slab with Cl, CO and an adatom, a finer k-mesh than the energies' moved an energy of adsorption by up to 0.01 eV (0.5%), a wider cell (where the site was the same) by 0.01 eV (0.6%), and more held layers by 0.07 eV (3.3%), where the percentages are of those energies' mean size.", "method": "Plane-wave PAW DFT in our DFT code. rev-vdW-DF2 made the structures and vibrations, from starts that learned potentials proposed, and r²SCAN+rVV10, optB88-vdW and RPBE are single points on those structures. optB88-vdW is close kin to rev-vdW-DF2, so their agreement shows little. RPBE has no dispersion, so it binds large fragments too weakly, to the slab and to each other. A star marks what is adsorbed. Energies are electronic, with no zero-point energy unless they say so. PET-MAD ran with D3 dispersion. The slab is Ru100, with its lowest 50 atoms held, in a cell of 1.59 nm² by 25 Å, with a dipole correction. Its k-mesh is 2×2 shifted for structures and 3×3 shifted for energies, which are extrapolated from a Gaussian smearing of 0.2 eV. Each energy had a search for lower electronic states. rev-vdW-DF2's also tested for a magnet, and the other methods have spin only where it found one. In a bond or a structure the slab's atoms are marked (s) and the layer's (l), and z is from the slab's highest atom under the layer alone. Atoms count as bonded within 1.22 times the sum of their covalent radii plus 0.1 Å, and hollows of different stacking aren't told apart. Wavenumbers are with the slab held still, so by the reduced mass the stretch of a bond to one of its atoms is too low, by up to about half where that atom is much the lighter. The layer is held still too, so the stretch of a heavy atom's bond to one of its light atoms can be several times too low. The layer's copies are spectators, and whatever the equation names is added to them. Every structure has that same count, which stay whole on the slab but are arranged anew, and its energy is taken against the layer alone, as its own search arranged it, which needn't be the lowest way. What is added can squeeze the spectators into the rest of a small cell, which can cost more than on a wide face at this coverage. Only a metal atom that is added, bare or in a complex, may bond to spectators, and not if one of its ligands is their like. Any other bond to one counts as another species, and so as another step. Whether such a layer would form, or last at a process's temperature, isn't tested here. Each reactant and product is at its lowest found, in a cell of its own with the whole layer. But Ru(C2H5)Cp(CO)2* was sought by landing the free molecule, so a lower form may lie behind a barrier. A path may pass through such a form, and the values still count from the given one.", "the_layer_alone_in_rev-vdW-DF2": {"copies_by_their_bonds": {"O to 3 Ru": 8}}, "search": "The learned potential PET-MAD began 36 scans and 80 guesses with the bonds half made, tried tops in 208 further arrangements of the spectators, and refined the lowest. DFT tried 3 of its lowest paths, and a lower one may exist. Moves between sites, of the spectators too, are taken to be faster than the step.", "known_errors": ["Against 15 barriers of small molecules on Ru, Rh, Ir and NiAl, derived from measurements (three are those of functionals that match molecular beams, one of them RPBE), the mean absolute error was 0.41 eV (46% of the mean size) in rev-vdW-DF2, 0.50 (55%) in r²SCAN+rVV10, 0.35 (39%) in optB88-vdW and 0.16 (18%) in RPBE. On average rev-vdW-DF2 put the 7 from the gas 0.56 eV (77%) too low, the 5 splittings on the surface 0.29 eV (31%) too low and the 3 recombinations 0.28 eV (22%) too high. In rev-vdW-DF2, 29 differences between them of over 0.2 eV (0.87 on average) were 58% off, and 86% had the right sign. So rev-vdW-DF2 missed our pass mark (0.2 eV and 25%, with differences under 50% off and 85% right in sign). RPBE met it. Trends between faces are barely tested. No measured case had a halogen, a precursor or a large ligand, or was on Mo or a silicide.", "In all 26 whole reactions that were checked against tabulated enthalpies (of metal halides, carbonyls and RuO₄), all four methods put the way from the gaseous precursor to the film too far uphill, by a mean 1.6 to 1.9 eV a molecule (47% to 57% of the mean size). Their spread doesn't show this error, and how it's shared among the steps is unknown.", "That check is of clean faces. Among spectators only two values were checked, water's binding among O on Ru and CO's barrier to burning among O on Rh (with 0.44 of a layer, against the measured 0.5), and the mean absolute error was 0.18 eV (20% of the mean size) in rev-vdW-DF2, 0.33 (37%) in r²SCAN+rVV10, 0.18 (21%) in optB88-vdW and 0.27 (30%) in RPBE. These are too few for a pass.", "A lower arrangement may exist. A fragment that is no step's reactant has seldom had such a start.", "Of 161 random states and tops on covered faces, a search twice as long from another seed found one lower by over 0.1 eV for 29 (18%), by 1.12 eV at most, and only a higher one for 25. It found one for 1 of the 2 that had none.", "In 14 random cases with no spin in the narrower cells, VASP's r²SCAN+rVV10 gave the saddles' heights over their two ends within 0.008 eV of this program's on average (1.0% of their mean size), and 0.04 eV at worst."], "outcome": "The top is a saddle that was converged on DFT's forces, with a negative curvature along its mode. DFT relaxations from its two sides gave the structures before and after it. Those could stop at 0.05 eV/Å, so either may be a shelf and no true minimum. It's the highest point of a path of several stages, not all of which DFT followed.", "top_above_the_reactants_eV": {"covered": {"rev-vdW-DF2": 1.49, "r²SCAN+rVV10": 1.54, "optB88-vdW": 1.51, "RPBE": 1.52, "range": "0.05 eV, 3% of their mean size (0.05 eV without RPBE)"}, "clean": {"rev-vdW-DF2": 1.56, "r²SCAN+rVV10": 1.67, "optB88-vdW": 1.53, "RPBE": 1.62}}, "rates": {"about": "By transition-state theory, at kT/h over the highest in free energy of the top and the two sides, with no tunnelling, diffusion or count of equivalent paths. Where two fragments meet, a constant is per site, and is to be multiplied by both coverages. The adsorbate's atoms vibrate harmonically on a rigid slab, with imaginary modes and those under 50 cm⁻¹ raised to that, which understates the entropy of what is loosely bound. They leave out the layer's own vibrations and the entropy of its arrangements. The products apart have no energy here, so no rise to them is counted.", "°C": [200, 300, 400], "forward": {"rev-vdW-DF2_zero_point_change_to_the_top_eV": -0.02, "rev-vdW-DF2_prefactor_over_the_top_at_300_°C_per_s": "1.5e+12", "log10_rate_constant_per_s": {"rev-vdW-DF2": [-3.5, -0.8, 1.2], "r²SCAN+rVV10": [-4.0, -1.2, 0.8], "optB88-vdW": [-3.8, -1.0, 1.0], "RPBE": [-3.9, -1.1, 0.9], "range": [0.5, 0.4, 0.4], "range_without_RPBE": [0.5, 0.4, 0.4]}}}, "in_rev-vdW-DF2": {"apart": {"Ru(C2H5)Cp(CO)2*": "Ru to 3 Ru; C to 3 Ru; O to 1 Ru; C to 1 Ru", "O*": "O to 3 Ru"}, "along_the_path": {"before": {"eV_against_the_top_on_the_structures_mesh": -1.14, "parting_Ru1–C21_Å": 2.0, "forming_C21–O23_Å": 2.78, "bonded": "Ru to 3 Ru; C to 2 Ru; O to 1 Ru (×2); C to 3 Ru; O to 3 Ru"}, "top": {"eV_against_the_top_on_the_structures_mesh": 0.0, "parting_Ru1–C21_Å": 2.01, "forming_C21–O23_Å": 1.7, "bonded": "Ru to 3 Ru; C to 3 Ru; O to 1 Ru (×2); C to 2 Ru; O to 3 Ru"}, "after": {"eV_against_the_top_on_the_structures_mesh": -0.3, "parting_Ru1–C21_Å": 2.09, "forming_C21–O23_Å": 1.36, "bonded": "Ru to 3 Ru; C to 3 Ru; O to 1 Ru (×2); C to 2 Ru; O to 2 Ru"}}, "at_the_top": {"bonds_to_the_slab_Å": {"Ru1–Ru(s)": [2.8, 2.87, 3.06], "C19–Ru(s)": [2.12, 2.24, 2.28], "O20–Ru(s)": [2.13], "C21–Ru(s)": [2.18, 2.51], "O22–Ru(s)": [2.15], "O23–Ru(s)": [2.06, 2.09, 2.36]}, "own_bonds_Å": {"Ru1–C2": 2.25, "C2–C5": 1.51, "Ru1–C9": 2.32, "Ru1–C11": 2.22, "C9–C11": 1.43, "Ru1–C13": 2.23, "C11–C13": 1.44, "Ru1–C15": 2.33, "C13–C15": 1.42, "Ru1–C17": 2.38, "C9–C17": 1.42, "C15–C17": 1.44, "Ru1–C19": 2.02, "C19–O20": 1.26, "Ru1–C21": 2.01, "C21–O22": 1.24, "C21–O23": 1.7}, "bader_charge_e": -1.21, "bader_charges_e": {"Ru1": 0.7, "C2": -0.11, "C5": 0.03, "C9": -0.07, "C11": -0.09, "C13": -0.09, "C15": -0.09, "C17": -0.1, "C19": 0.34, "O20": -1.05, "C21": 0.77, "O22": -1.1, "O23": -0.81}, "work_function_eV": {"the_layer_alone": 5.69, "with_it": 4.8}, "wavenumbers_cm-1": "449i 44 71 79 99 104 109 145 159 180 194 224 250 276 285 303 309 328 344 351 353 388 414 428 464 497 542 562 577 602 699 796 801 812 829 845 893 910 941 955 983 1001 1018 1039 1052 1108 1164 1228 1239 1339 1342 1345 1364 1402 1408 1420 1437 1449 1452 2923 2965 2982 3013 3021 3041 3117 3148 3159 3169", "to_the_nearest_spectators_Å": ["O23–O(l) 2.89", "H16–O(l) 3.41", "H4–O(l) 3.42"], "structure_Å": "Ru1 0.00 0.00 2.39; C2 -1.85 0.71 3.45; H3 -2.21 -0.19 3.96; H4 -2.56 0.94 2.65; C5 -1.74 1.88 4.41; H6 -1.31 2.78 3.95; H7 -2.76 2.15 4.74; H8 -1.16 1.65 5.32; C9 1.08 -1.51 3.78; H10 0.77 -2.55 3.84; C11 0.52 -0.42 4.51; H12 -0.26 -0.50 5.27; C13 1.19 0.79 4.11; H14 1.02 1.79 4.50; C15 2.16 0.43 3.14; H16 2.86 1.11 2.65; C17 2.09 -0.99 2.93; H18 2.76 -1.59 2.30; C19 -0.29 1.77 1.47; O20 -0.20 2.93 1.96; C21 -1.36 -1.37 1.83; O22 -2.57 -1.58 1.99; O23 -0.58 -2.83 1.43; Ru(s) -1.61 1.02 0.00; Ru(s) -0.22 -1.38 -0.03; Ru(s) 1.16 0.98 -0.04; Ru(s) -0.22 3.40 -0.12; Ru(s) -2.95 -1.33 -0.11; Ru(s) 1.10 -3.65 -0.01; Ru(s) -1.62 -3.71 -0.13; O(l) 1.02 -5.22 1.19; O(l) 3.85 4.01 1.16; O(l) -5.57 1.70 1.21"}}, "notes": ["Some of the clean face's values are from a cell of another width."], "doubts": ["Some of these results are doubtful; see the notes after them."], "notes_on_the_results": {"doubts": ["Past the top the new bond has formed, but the products are still joined. DFT didn't follow the rest of the way, so the barrier may be too low.", "On the clean face, past the top the new bond has formed, but the products are still joined. DFT didn't follow the rest of the way, so the barrier may be too low."]}, "run_times": ["a search for a fragment's layers with the learned potential PET-MAD (137 atoms): 3,325 s on 16 vCPUs (AMD EPYC).", "anneals by molecular dynamics, and relaxations with a learned potential, and not DFT (108 atoms): 91 s on one shared H100.", "relaxations with a learned potential, and not DFT (108 atoms): 1 s on one shared H100.", "rev-vdW-DF2 relaxation of a slab in our DFT code, 4 runs (108 atoms): 76 to 169 s each on 16 vCPUs (AMD EPYC).", "rev-vdW-DF2 single point on a slab in our DFT code, with a search for lower electronic states, 4 runs (108 to 131 atoms): 48 to 1,834 s each on 16 vCPUs (AMD EPYC, Intel Xeon).", "a search for a fragment's poses with the learned potential PET-MAD (122 atoms): 853 s on 16 vCPUs (AMD EPYC).", "a search for a step's saddles with the learned potential PET-MAD, 2 runs (123 to 131 atoms): 2,298 to 7,005 s each on 16 vCPUs (AMD EPYC, Intel Xeon).", "a search for a fragment's poses among spectators with the learned potential PET-MAD (130 atoms): 1,267 s on 16 vCPUs (AMD EPYC).", "rev-vdW-DF2 search for a saddle and its ends in our DFT code, with the learned potential PET-MAD choosing the steps (131 atoms): 2,831 s on 16 vCPUs (Intel Xeon).", "r²SCAN+rVV10 single point on a slab in our DFT code, with a search for lower electronic states, 2 runs (108 to 131 atoms): 403 to 1,006 s each on 16 vCPUs (AMD EPYC, Intel Xeon).", "optB88-vdW single point on a slab in our DFT code, with a search for lower electronic states, 2 runs (108 to 131 atoms): 111 to 137 s each on 16 vCPUs (AMD EPYC).", "RPBE single point on a slab in our DFT code, with a search for lower electronic states, 2 runs (108 to 131 atoms): 74 to 242 s each on 16 vCPUs (AMD EPYC, Intel Xeon).", "rev-vdW-DF2 force constants of an adsorbate by finite differences in our DFT code, 4 runs (131 atoms): 1,896 to 2,923 s each on 16 vCPUs (AMD EPYC, Intel Xeon)."]}